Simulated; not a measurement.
{"formula": "Sr3Sn2O7", "space_group": "Cmcm", "property": "quasiparticle band gap", "method": {"name": "G₀W₀ from r²SCAN, without phonons or spin–orbit coupling, but for the values that name the coupling", "program": "dft", "known_error": "In our tests on 25 oxides such as SnO₂, CaO and LaAlO₃, G₀W₀ from r²SCAN missed 12 measured band gaps by 0.4 eV on average, either way, and lay 0.3 above 13 edges of absorption."}, "notes": ["For the gap with spin–orbit coupling, each band edge is moved as the coupling moves it in r²SCAN.", "Excitons absorb light below this gap: by some tens of meV in a covalent semiconductor, by up to several tenths of an eV in an oxide, and by 1 to 4 eV where molecular ions or separate groups, such as NO₂⁻ or VO₄³⁻, hold them.", "The DFT code gives the quasiparticle levels, and our own scripts extrapolate them in plane waves and k-points and interpolate them onto a denser mesh of k-points.", "Coordinates of k are in the reciprocal axes of the conventional cell."], "structure": {"cell": {"a": 20.539, "b": 5.798, "c": 5.722}, "sites": [["Sr", "4c", 0, 0.2468, 0.25], ["Sr", "8g", 0.1868, 0.2387, 0.25], ["Sn", "8g", 0.0985, 0.7489, 0.25], ["O", "4c", 0, 0.6836, 0.25], ["O", "8e", 0.0843, 0, 0], ["O", "8e", 0.3898, 0, 0], ["O", "8g", 0.197, 0.8036, 0.25]], "relaxed_in": "r²SCAN", "starting_structure": "a calculated one from the Materials Project"}, "values": {"band_gap_eV": 4.7, "gap_type": "indirect", "valence_top_at": "zone-boundary point k = (0.5, 0.5, 0.5)", "conduction_bottom_at": "Γ", "least_direct_gap_eV": 4.86, "least_direct_gap_at": "Γ", "numerical_error_eV": 0.07, "quasiparticle_weight_at_valence_top": 0.77, "quasiparticle_weight_at_conduction_bottom": 0.83, "gap_between_the_same_states_in_r²SCAN_eV": 3.15, "gap_between_the_same_states_with_bare_exchange_eV": 12.2, "band_gap_with_spin_orbit_eV": 4.7, "least_direct_gap_with_spin_orbit_eV": 4.86}, "ground_state": {"method": "r²SCAN", "program": "dft", "energy_above_hull_meV_per_atom": 1, "band_gap_eV": 3.14, "band_gap_with_spin_orbit_eV": 3.15, "magnetic_order": "none"}, "notes_on_the_results": {"notes": ["On 20 k-points, with the screening and the empty bands cut off at 100 eV, G₀W₀'s gap is an unconverged 4.45 eV. Extrapolating the mesh, from 9 and 20 points, changes that by −0.03 eV. Extrapolating the basis, by runs with harder PAW files and cutoffs of up to 260 eV on a coarser mesh, and by a remainder that is fitted to higher cutoffs in small cells, changes it by +0.28 eV. An edge lies between the mesh's points, where the correction is interpolated. The numerical error is about ±0.07 eV, mostly from the basis.", "Spin–orbit coupling changes r²SCAN's gap by under 0.02 eV."]}, "run_times": {"this_property": ["G₀W₀@r²SCAN quasiparticle energies with their ground state, 3 runs (24 atoms): from 27 s (4 k-points, 874 bands, 100 eV screening cutoff) to 56 s (4 k-points, 948 bands, 105 eV screening cutoff) on 4 vCPUs (AMD EPYC), summing to 2.0 min.", "G₀W₀@r²SCAN quasiparticle energies with their ground state, 2 runs (24 atoms): 42 s (20 k-points, 874 bands, 100 eV screening cutoff) and 44 s (4 k-points, 1,756 bands, 165 eV screening cutoff) on 16 vCPUs (AMD EPYC).", "G₀W₀@r²SCAN quasiparticle energies with their ground state (24 atoms, 4 k-points, 3,359 bands, 260 eV screening cutoff): 95 s on 60 vCPUs (Intel Xeon).", "r²SCAN single point with band energies, 2 runs (24 atoms, 32 k-points): 12 s (bands at 1 k-point) and 14 s (bands at 10 k-points) on 4 vCPUs (AMD EPYC).", "r²SCAN+SOC single point with band energies (24 atoms, 32 k-points, with a search for the band edges over many further k-points): 29 s on 16 vCPUs (AMD EPYC).", "Together these used 2.3 vCPU-hours."]}}